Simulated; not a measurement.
{"material": "amorphous Ta₀.₈Mg₀.₂O₁.₆N₀.₄ on GaN", "family": "amorphous insulators on GaN and silicon carbide", "design": {"channel": "GaN", "host": "Ta", "guest": "Mg", "share": 0.2, "nitrogen": 0.2}, "what": "one periodic stack of amorphous Ta₀.₈Mg₀.₂O₁.₆N₀.₄ and GaN(0001), with two interfaces", "formula": "Ga120Mg7Ta28H18N136O62", "method": "Quenched from the melt with the learned potential PET-MAD, and partly relaxed in r²SCAN with the channel's inner planes held. The barriers use this stack's line-up, HSE06 edges for the channel, and dielectric-dependent PBE0 edges for the vibrating glass. The channel is two mirrored halves, whose backs are capped with hydrogen and face each other across a gap.", "check_against_measurements": {"summary": "Barriers for holes were compared with 18 photoemission values from three groups, mostly of simple oxides on GaN. A change of insulator within one group's values was 0.63 eV off, against 1.03 eV for predicting no change, but among the metal oxides alone it was hardly better than predicting no change. Barriers for electrons failed the same check (1.6 eV off, no better than no change), and oxynitrides, the interface's own dipole and the other properties are unchecked.", "properties": {"barrier for holes": {"bar": "missed, with an error in a change of 0.63 eV, where 0.5 was allowed and predicting no change gives 1.03", "least_change_taken_as_resolved": "0.65 eV"}}, "failed": {"barrier for electrons": "an error in a change of 1.63 eV, against a bar of 0.50 and 1.60 for predicting no change"}}, "known_limit": "Against 12 measured cases on GaN and SiC, ten of this method's conduction edges were within about 0.8 eV, as often high as low. MgO's was about 3 eV too low, and that of an oxide of Al and Ti 1.5 eV too high. So a change in the barrier for electrons between insulators was no better than predicting none.", "caveats": ["By our own rule, a cell is partly crystallised if its cations' strongest Bragg peak is over half a perfect crystal's. Glassy ones have 0.15 to 0.4 of it, and some lie between.", "The hybrid's gaps of these glasses can miss those of real films by about 2 eV either way. Silica's is 9.9 eV against a measured 8.9 (Afanas'ev and Stesmans, 2000), and MgO's barriers on GaN are 2.3 eV for holes and 0.1 for electrons, against a measured 1.2 and 2.8 (Supardan and colleagues, 2019)."], "against_photoemission": "This very pair wasn't compared. In the check's Ta₂O₅ on GaN, the insulator's conduction edge over the channel's valence edge is 0.78 eV above one group's measured value, and the barrier for holes is 0.44 eV above one group's measured value. Nitrogen moves the valence edge, and this design may miss by another amount.", "quench_ps": 13.8, "partly_crystallised": false, "strongest_bragg_peak_of_the_cations": 0.338, "barriers_ev": {"electrons": 0.986, "holes": 0.308}, "r2scan_gap_at_one_k_point_ev": 1.889, "largest_force_left_ev_angstrom": 0.064, "structure_from_learned_potential": {"lattice_angstrom": [[9.567, 5.524, 0.0], [-9.567, 5.524, 0.0], [0.0, 0.0, 46.566]], "sites_fractional": [["Ga", 0.9999, 0.504, 0.6018], ["Ga", 0.1676, 0.8353, 0.6045], ["Ga", 0.0009, 0.0035, 0.6008], ["Ga", 0.1675, 0.3365, 0.6018], ["Ga", 0.332, 0.6673, 0.6006], ["Ga", 0.332, 0.1642, 0.6018], ["Ga", 0.5013, 0.5014, 0.6011], ["Ga", 0.6651, 0.8374, 0.6011], ["Ga", 0.5013, 0.0042, 0.6024], ["Ga", 0.6661, 0.3358, 0.6018], ["Ga", 0.8343, 0.6694, 0.6033], ["Ga", 0.8334, 0.17, 0.6021], ["N", 0.1663, 0.6698, 0.5875], ["N", 0.3335, 0.0006, 0.5888], ["N", 0.1674, 0.1687, 0.5884], ["N", 0.3352, 0.5012, 0.588], ["N", 0.4993, 0.8368, 0.5888], ["N", 0.4983, 0.3326, 0.5884], ["N", 0.6673, 0.6692, 0.5891], ["N", 0.8333, 0.0039, 0.5882], ["N", 0.6671, 0.1698, 0.5881], ["N", 0.8317, 0.5035, 0.5889], ["N", 0.0002, 0.8343, 0.5893], ["N", 0.001, 0.336, 0.5892], ["Ga", 0.1664, 0.6676, 0.5465], ["Ga", 0.333, 0.9994, 0.5469], ["Ga", 0.167, 0.167, 0.5465], ["Ga", 0.3335, 0.5001, 0.5463], ["Ga", 0.4998, 0.8341, 0.5466], ["Ga", 0.4998, 0.3328, 0.5465], ["Ga", 0.6672, 0.6669, 0.5468], ["Ga", 0.8335, 0.0009, 0.5464], ["Ga", 0.6666, 0.167, 0.5466], ["Ga", 0.8332, 0.5007, 0.5468], ["Ga", 0.0005, 0.8328, 0.5471], ["Ga", 0.0002, 0.3338, 0.5469], ["N", 0.0, 0.5, 0.533], ["N", 0.1667, 0.8333, 0.533], ["N", 0.0, 0.0, 0.533], ["N", 0.1667, 0.3333, 0.533], ["N", 0.3333, 0.6667, 0.533], ["N", 0.3333, 0.1667, 0.533], ["N", 0.5, 0.5, 0.533], ["N", 0.6667, 0.8333, 0.533], ["N", 0.5, 0.0, 0.533], ["N", 0.6667, 0.3333, 0.533], ["N", 0.8333, 0.6667, 0.533], ["N", 0.8333, 0.1667, 0.533], ["Ga", 0.0, 0.5, 0.491], ["Ga", 0.1667, 0.8333, 0.491], ["Ga", 0.0, 0.0, 0.491], ["Ga", 0.1667, 0.3333, 0.491], ["Ga", 0.3333, 0.6667, 0.491], ["Ga", 0.3333, 0.1667, 0.491], ["Ga", 0.5, 0.5, 0.491], ["Ga", 0.6667, 0.8333, 0.491], ["Ga", 0.5, 0.0, 0.491], ["Ga", 0.6667, 0.3333, 0.491], ["Ga", 0.8333, 0.6667, 0.491], ["Ga", 0.8333, 0.1667, 0.491], ["N", 0.1667, 0.6667, 0.4772], ["N", 0.3333, 1.0, 0.4772], ["N", 0.1667, 0.1667, 0.4772], ["N", 0.3333, 0.5, 0.4772], ["N", 0.5, 0.8333, 0.4772], ["N", 0.5, 0.3333, 0.4772], ["N", 0.6667, 0.6667, 0.4772], ["N", 0.8333, 1.0, 0.4772], ["N", 0.6667, 0.1667, 0.4772], ["N", 0.8333, 0.5, 0.4772], ["N", 0.0, 0.8333, 0.4772], ["N", 1.0, 0.3333, 0.4772], ["Ga", 0.1667, 0.6667, 0.4352], ["Ga", 0.3333, 1.0, 0.4352], ["Ga", 0.1667, 0.1667, 0.4352], ["Ga", 0.3333, 0.5, 0.4352], ["Ga", 0.5, 0.8333, 0.4352], ["Ga", 0.5, 0.3333, 0.4352], ["Ga", 0.6667, 0.6667, 0.4352], ["Ga", 0.8333, 1.0, 0.4352], ["Ga", 0.6667, 0.1667, 0.4352], ["Ga", 0.8333, 0.5, 0.4352], ["Ga", 0.0, 0.8333, 0.4352], ["Ga", 1.0, 0.3333, 0.4352], ["N", 0.0, 0.5, 0.4215], ["N", 0.1667, 0.8333, 0.4215], ["N", 0.0, 0.0, 0.4215], ["N", 0.1667, 0.3333, 0.4215], ["N", 0.3333, 0.6667, 0.4215], ["N", 0.3333, 0.1667, 0.4215], ["N", 0.5, 0.5, 0.4215], ["N", 0.6667, 0.8333, 0.4215], ["N", 0.5, 0.0, 0.4215], ["N", 0.6667, 0.3333, 0.4215], ["N", 0.8333, 0.6667, 0.4215], ["N", 0.8333, 0.1667, 0.4215], ["Ga", 0.0, 0.5, 0.3794], ["Ga", 0.1667, 0.8333, 0.3794], ["Ga", 0.0, 0.0, 0.3794], ["Ga", 0.1667, 0.3333, 0.3794], ["Ga", 0.3333, 0.6667, 0.3794], ["Ga", 0.3333, 0.1667, 0.3794], ["Ga", 0.5, 0.5, 0.3794], ["Ga", 0.6667, 0.8333, 0.3794], ["Ga", 0.5, 0.0, 0.3794], ["Ga", 0.6667, 0.3333, 0.3794], ["Ga", 0.8333, 0.6667, 0.3794], ["Ga", 0.8333, 0.1667, 0.3794], ["N", 0.1667, 0.6667, 0.3657], ["N", 0.3333, 1.0, 0.3657], ["N", 0.1667, 0.1667, 0.3657], ["N", 0.3333, 0.5, 0.3657], ["N", 0.5, 0.8333, 0.3657], ["N", 0.5, 0.3333, 0.3657], ["N", 0.6667, 0.6667, 0.3657], ["N", 0.8333, 1.0, 0.3657], ["N", 0.6667, 0.1667, 0.3657], ["N", 0.8333, 0.5, 0.3657], ["N", 0.0, 0.8333, 0.3657], ["N", 1.0, 0.3333, 0.3657], ["H", 0.3333, 1.0, 0.3438], ["H", 0.1667, 0.1667, 0.3438], ["H", 0.3333, 0.5, 0.3438], ["H", 0.5, 0.8333, 0.3438], ["H", 0.6667, 0.6667, 0.3438], ["H", 0.6667, 0.1667, 0.3438], ["H", 0.8333, 0.5, 0.3438], ["H", 0.0, 0.8333, 0.3438], ["H", 1.0, 0.3333, 0.3438], ["Ga", 0.9998, 0.4981, 0.0002], ["Ga", 0.1655, 0.8344, 0.0005], ["Ga", 0.9973, 0.9981, 0.0012], ["Ga", 0.1688, 0.3351, 0.9991], ["Ga", 0.3345, 0.6655, 0.0003], ["Ga", 0.3367, 0.1655, 0.9977], ["Ga", 0.4986, 0.5, 0.0005], ["Ga", 0.6656, 0.8357, 0.0014], ["Ga", 0.4985, 0.9981, 0.0026], ["Ga", 0.6665, 0.3355, 0.0018], ["Ga", 0.835, 0.6673, 0.0001], ["Ga", 0.8354, 0.1681, 0.0006], ["N", 0.1663, 0.6662, 0.0126], ["N", 0.3316, 0.0006, 0.0144], ["N", 0.1689, 0.1663, 0.012], ["N", 0.3332, 0.5001, 0.0146], ["N", 0.4979, 0.8306, 0.0153], ["N", 0.4984, 0.3322, 0.0142], ["N", 0.6678, 0.6677, 0.013], ["N", 0.8324, 0.0016, 0.0151], ["N", 0.6677, 0.168, 0.0134], ["N", 0.835, 0.5006, 0.0144], ["N", 0.9987, 0.8323, 0.0143], ["N", 0.0012, 0.3339, 0.014], ["Ga", 0.1669, 0.6666, 0.0554], ["Ga", 0.3328, 0.0007, 0.0559], ["Ga", 0.1678, 0.1671, 0.0549], ["Ga", 0.3332, 0.5, 0.0559], ["Ga", 0.4996, 0.8324, 0.0565], ["Ga", 0.4991, 0.3326, 0.0558], ["Ga", 0.6669, 0.6667, 0.0555], ["Ga", 0.8332, 0.0004, 0.0563], ["Ga", 0.6674, 0.167, 0.0559], ["Ga", 0.834, 0.5003, 0.056], ["Ga", 0.9997, 0.8331, 0.056], ["Ga", 0.0005, 0.3335, 0.0557], ["N", 0.0, 0.5, 0.0695], ["N", 0.1667, 0.8333, 0.0695], ["N", 0.0, 0.0, 0.0695], ["N", 0.1667, 0.3333, 0.0695], ["N", 0.3333, 0.6667, 0.0695], ["N", 0.3333, 0.1667, 0.0695], ["N", 0.5, 0.5, 0.0695], ["N", 0.6667, 0.8333, 0.0695], ["N", 0.5, 0.0, 0.0695], ["N", 0.6667, 0.3333, 0.0695], ["N", 0.8333, 0.6667, 0.0695], ["N", 0.8333, 0.1667, 0.0695], ["Ga", 0.0, 0.5, 0.1115], ["Ga", 0.1667, 0.8333, 0.1115], ["Ga", 0.0, 0.0, 0.1115], ["Ga", 0.1667, 0.3333, 0.1115], ["Ga", 0.3333, 0.6667, 0.1115], ["Ga", 0.3333, 0.1667, 0.1115], ["Ga", 0.5, 0.5, 0.1115], ["Ga", 0.6667, 0.8333, 0.1115], ["Ga", 0.5, 0.0, 0.1115], ["Ga", 0.6667, 0.3333, 0.1115], ["Ga", 0.8333, 0.6667, 0.1115], ["Ga", 0.8333, 0.1667, 0.1115], ["N", 0.1667, 0.6667, 0.1253], ["N", 0.3333, 1.0, 0.1253], ["N", 0.1667, 0.1667, 0.1253], ["N", 0.3333, 0.5, 0.1253], ["N", 0.5, 0.8333, 0.1253], ["N", 0.5, 0.3333, 0.1253], ["N", 0.6667, 0.6667, 0.1253], ["N", 0.8333, 1.0, 0.1253], ["N", 0.6667, 0.1667, 0.1253], ["N", 0.8333, 0.5, 0.1253], ["N", 0.0, 0.8333, 0.1253], ["N", 1.0, 0.3333, 0.1253], ["Ga", 0.1667, 0.6667, 0.1673], ["Ga", 0.3333, 1.0, 0.1673], ["Ga", 0.1667, 0.1667, 0.1673], ["Ga", 0.3333, 0.5, 0.1673], ["Ga", 0.5, 0.8333, 0.1673], ["Ga", 0.5, 0.3333, 0.1673], ["Ga", 0.6667, 0.6667, 0.1673], ["Ga", 0.8333, 1.0, 0.1673], ["Ga", 0.6667, 0.1667, 0.1673], ["Ga", 0.8333, 0.5, 0.1673], ["Ga", 0.0, 0.8333, 0.1673], ["Ga", 1.0, 0.3333, 0.1673], ["N", 0.0, 0.5, 0.1811], ["N", 0.1667, 0.8333, 0.1811], ["N", 0.0, 0.0, 0.1811], ["N", 0.1667, 0.3333, 0.1811], ["N", 0.3333, 0.6667, 0.1811], ["N", 0.3333, 0.1667, 0.1811], ["N", 0.5, 0.5, 0.1811], ["N", 0.6667, 0.8333, 0.1811], ["N", 0.5, 0.0, 0.1811], ["N", 0.6667, 0.3333, 0.1811], ["N", 0.8333, 0.6667, 0.1811], ["N", 0.8333, 0.1667, 0.1811], ["Ga", 0.0, 0.5, 0.2231], ["Ga", 0.1667, 0.8333, 0.2231], ["Ga", 0.0, 0.0, 0.2231], ["Ga", 0.1667, 0.3333, 0.2231], ["Ga", 0.3333, 0.6667, 0.2231], ["Ga", 0.3333, 0.1667, 0.2231], ["Ga", 0.5, 0.5, 0.2231], ["Ga", 0.6667, 0.8333, 0.2231], ["Ga", 0.5, 0.0, 0.2231], ["Ga", 0.6667, 0.3333, 0.2231], ["Ga", 0.8333, 0.6667, 0.2231], ["Ga", 0.8333, 0.1667, 0.2231], ["N", 0.1667, 0.6667, 0.2368], ["N", 0.3333, 1.0, 0.2368], ["N", 0.1667, 0.1667, 0.2368], ["N", 0.3333, 0.5, 0.2368], ["N", 0.5, 0.8333, 0.2368], ["N", 0.5, 0.3333, 0.2368], ["N", 0.6667, 0.6667, 0.2368], ["N", 0.8333, 1.0, 0.2368], ["N", 0.6667, 0.1667, 0.2368], ["N", 0.8333, 0.5, 0.2368], ["N", 0.0, 0.8333, 0.2368], ["N", 1.0, 0.3333, 0.2368], ["H", 0.3333, 1.0, 0.2587], ["H", 0.1667, 0.1667, 0.2587], ["H", 0.3333, 0.5, 0.2587], ["H", 0.5, 0.8333, 0.2587], ["H", 0.6667, 0.6667, 0.2587], ["H", 0.6667, 0.1667, 0.2587], ["H", 0.8333, 0.5, 0.2587], ["H", 0.0, 0.8333, 0.2587], ["H", 1.0, 0.3333, 0.2587], ["Ta", 0.0182, 0.3224, 0.9326], ["O", 0.9045, 0.589, 0.7818], ["O", 0.8141, 0.1801, 0.6415], ["O", 0.8193, 0.6829, 0.645], ["Ta", 0.9244, 0.209, 0.8327], ["O", 0.6724, 0.3427, 0.6417], ["O", 0.3553, 0.5769, 0.7207], ["O", 0.9835, 0.8531, 0.8624], ["Ta", 0.4429, 0.7806, 0.8225], ["Ta", 0.2695, 0.6846, 0.7233], ["Ta", 0.4767, 0.8449, 0.9364], ["O", 0.776, 0.3213, 0.7479], ["O", 0.329, 0.8369, 0.8446], ["Mg", 0.151, 0.7211, 0.8243], ["Ta", 0.9334, 0.4394, 0.72], ["N", 0.8313, 0.8755, 0.9065], ["N", 0.6366, 0.6688, 0.7481], ["O", 0.1685, 0.46, 0.9099], ["Ta", 0.6751, 0.1853, 0.6626], ["O", 0.6485, 0.9563, 0.9134], ["O", 0.7646, 0.3751, 0.6934], ["O", 0.6504, 0.3937, 0.9107], ["O", 0.9481, 0.9711, 0.9631], ["N", 0.6805, 0.6508, 0.8692], ["Ta", 0.5958, 0.2395, 0.7233], ["O", 0.0852, 0.3168, 0.8133], ["O", 0.6671, 0.3611, 0.9616], ["O", 0.3545, 0.6677, 0.9599], ["O", 0.313, 0.6474, 0.6395], ["N", 0.3669, 0.1621, 0.9558], ["O", 0.5838, 0.1437, 0.8769], ["O", 0.9466, 0.6107, 0.8371], ["Ta", 0.3402, 0.3298, 0.6582], ["O", 0.845, 0.3285, 0.8028], ["O", 0.3798, 0.7942, 0.754], ["O", 0.6908, 0.1113, 0.6975], ["O", 0.5195, 0.0373, 0.6422], ["N", 0.3604, 0.8901, 0.9134], ["O", 0.9012, 0.6056, 0.9027], ["Ta", 0.4813, 0.4953, 0.7278], ["O", 0.3162, 0.1046, 0.7781], ["Ta", 0.7982, 0.4677, 0.81], ["Ta", 0.8301, 0.8542, 0.6587], ["Ta", 0.2684, 0.9781, 0.9338], ["N", 0.9062, 0.6379, 0.7211], ["N", 0.9838, 0.1524, 0.914], ["O", 0.7789, 0.0812, 0.7564], ["Ta", 0.4404, 0.2923, 0.7845], ["O", 0.9799, 0.1027, 0.8548], ["O", 0.6388, 0.5732, 0.6989], ["O", 0.4991, 0.4752, 0.6414], ["Ta", 0.3343, 0.4997, 0.9335], ["O", 0.0103, 0.5324, 0.6404], ["N", 0.5296, 0.092, 0.7507], ["Ta", 0.5753, 0.6336, 0.7875], ["O", 0.4744, 0.9689, 0.9642], ["O", 0.8575, 0.1715, 0.9604], ["O", 0.156, 0.8506, 0.9613], ["Ta", 0.7307, 0.3127, 0.8817], ["O", 0.4847, 0.9662, 0.7996], ["Mg", 0.454, 0.9453, 0.8749], ["Ta", 0.8615, 0.6672, 0.8681], ["O", 0.5859, 0.8061, 0.7939], ["O", 0.8434, 0.6409, 0.9607], ["N", 0.4745, 0.477, 0.9603], ["O", 0.3233, 0.7994, 0.6904], ["N", 0.8369, 0.8948, 0.6989], ["O", 0.0976, 0.5663, 0.6948], ["Ta", 0.8285, 0.9959, 0.9394], ["O", 0.4592, 0.6005, 0.8269], ["O", 0.3272, 0.1649, 0.6429], ["O", 0.5632, 0.8482, 0.8582], ["N", 0.5141, 0.3424, 0.7405], ["N", 0.1871, 0.837, 0.6444], ["O", 0.2668, 0.639, 0.8093], ["Ta", 0.6969, 0.1474, 0.7792], ["O", 0.9327, 0.8367, 0.7549], ["O", 0.7085, 0.4277, 0.8523], ["O", 0.9719, 0.4756, 0.9594], ["O", 0.6118, 0.3022, 0.796], ["Mg", 0.8339, 0.085, 0.7162], ["N", 0.4799, 0.678, 0.9124], ["Ta", 0.3526, 0.9446, 0.7694], ["O", 0.4917, 0.1665, 0.6887], ["Mg", 0.3511, 0.9932, 0.6666], ["O", 0.8515, 0.3414, 0.9153], ["N", 0.4102, 0.4643, 0.7723], ["O", 0.876, 0.3049, 0.8603], ["Mg", 0.5406, 0.4854, 0.8446], ["O", 0.6784, 0.5649, 0.808], ["Ta", 0.1775, 0.6711, 0.6582], ["Ta", 0.0088, 0.0144, 0.8892], ["O", 0.3788, 0.3749, 0.9109], ["O", 0.6594, 0.8669, 0.9623], ["Ta", 0.031, 0.7366, 0.7543], ["O", 0.3959, 0.3298, 0.8209], ["N", 0.1651, 0.0175, 0.9067], ["O", 0.9639, 0.296, 0.7147], ["O", 0.6784, 0.848, 0.641], ["Mg", 0.7181, 0.5022, 0.668], ["Ta", 0.8312, 0.4962, 0.9389], ["Ta", 0.4883, 0.3411, 0.9383], ["O", 0.9827, 0.996, 0.6406], ["Mg", 0.2754, 0.459, 0.8076], ["O", 0.7614, 0.0815, 0.8129], ["Ta", 0.6359, 0.7807, 0.8883], ["Ta", 0.8003, 0.7353, 0.7236], ["N", 0.1701, 0.3658, 0.9594], ["O", 0.2072, 0.8594, 0.7357], ["O", 0.0892, 0.5771, 0.747], ["O", 0.1694, 0.8226, 0.7891], ["O", 0.3535, 0.3597, 0.6972], ["O", 0.1922, 0.3339, 0.6415]]}, "structure_after_r2scan": {"lattice_angstrom": [[9.567, 5.524, 0.0], [-9.567, 5.524, 0.0], [0.0, 0.0, 46.566]], "sites_fractional": [["Ga", 0.0026, 0.5043, 0.602], ["Ga", 0.1706, 0.836, 0.6045], ["Ga", 0.0026, 0.0031, 0.601], ["Ga", 0.1694, 0.3362, 0.6023], ["Ga", 0.3348, 0.6668, 0.6], ["Ga", 0.3345, 0.1648, 0.6021], ["Ga", 0.5028, 0.5012, 0.6013], ["Ga", 0.6671, 0.837, 0.6015], ["Ga", 0.5033, 0.0042, 0.6025], ["Ga", 0.6678, 0.3349, 0.6023], ["Ga", 0.8362, 0.6683, 0.603], ["Ga", 0.8356, 0.1699, 0.602], ["N", 0.1687, 0.6698, 0.5874], ["N", 0.3363, 0.0019, 0.5887], ["N", 0.1693, 0.1685, 0.5886], ["N", 0.3366, 0.5, 0.5879], ["N", 0.502, 0.8373, 0.5887], ["N", 0.5008, 0.3328, 0.5885], ["N", 0.669, 0.6689, 0.5891], ["N", 0.8352, 0.0036, 0.5882], ["N", 0.6692, 0.1698, 0.5881], ["N", 0.8338, 0.5026, 0.589], ["N", 0.0022, 0.8341, 0.5893], ["N", 0.0034, 0.3363, 0.5892], ["Ga", 0.1666, 0.6676, 0.5465], ["Ga", 0.3334, 0.9998, 0.547], ["Ga", 0.1673, 0.1671, 0.5467], ["Ga", 0.3336, 0.4996, 0.5463], ["Ga", 0.5003, 0.8344, 0.5466], ["Ga", 0.5001, 0.3328, 0.5468], ["Ga", 0.6673, 0.6669, 0.5469], ["Ga", 0.8337, 0.0009, 0.5465], ["Ga", 0.6668, 0.1671, 0.5467], ["Ga", 0.8334, 0.5005, 0.547], ["Ga", 0.0007, 0.8329, 0.5472], ["Ga", 0.0006, 0.334, 0.547], ["N", 0.0, 0.5, 0.533], ["N", 0.1667, 0.8333, 0.533], ["N", 0.0, 0.0, 0.533], ["N", 0.1667, 0.3333, 0.533], ["N", 0.3333, 0.6667, 0.533], ["N", 0.3333, 0.1667, 0.533], ["N", 0.5, 0.5, 0.533], ["N", 0.6667, 0.8333, 0.533], ["N", 0.5, 0.0, 0.533], ["N", 0.6667, 0.3333, 0.533], ["N", 0.8333, 0.6667, 0.533], ["N", 0.8333, 0.1667, 0.533], ["Ga", 0.0, 0.5, 0.491], ["Ga", 0.1667, 0.8333, 0.491], ["Ga", 0.0, 0.0, 0.491], ["Ga", 0.1667, 0.3333, 0.491], ["Ga", 0.3333, 0.6667, 0.491], ["Ga", 0.3333, 0.1667, 0.491], ["Ga", 0.5, 0.5, 0.491], ["Ga", 0.6667, 0.8333, 0.491], ["Ga", 0.5, 0.0, 0.491], ["Ga", 0.6667, 0.3333, 0.491], ["Ga", 0.8333, 0.6667, 0.491], ["Ga", 0.8333, 0.1667, 0.491], ["N", 0.1667, 0.6667, 0.4772], ["N", 0.3333, 1.0, 0.4772], ["N", 0.1667, 0.1667, 0.4772], ["N", 0.3333, 0.5, 0.4772], ["N", 0.5, 0.8333, 0.4772], ["N", 0.5, 0.3333, 0.4772], ["N", 0.6667, 0.6667, 0.4772], ["N", 0.8333, 1.0, 0.4772], ["N", 0.6667, 0.1667, 0.4772], ["N", 0.8333, 0.5, 0.4772], ["N", 0.0, 0.8333, 0.4772], ["N", 1.0, 0.3333, 0.4772], ["Ga", 0.1667, 0.6667, 0.4352], ["Ga", 0.3333, 1.0, 0.4352], ["Ga", 0.1667, 0.1667, 0.4352], ["Ga", 0.3333, 0.5, 0.4352], ["Ga", 0.5, 0.8333, 0.4352], ["Ga", 0.5, 0.3333, 0.4352], ["Ga", 0.6667, 0.6667, 0.4352], ["Ga", 0.8333, 1.0, 0.4352], ["Ga", 0.6667, 0.1667, 0.4352], ["Ga", 0.8333, 0.5, 0.4352], ["Ga", 0.0, 0.8333, 0.4352], ["Ga", 1.0, 0.3333, 0.4352], ["N", 0.0, 0.5, 0.4215], ["N", 0.1667, 0.8333, 0.4215], ["N", 0.0, 0.0, 0.4215], ["N", 0.1667, 0.3333, 0.4215], ["N", 0.3333, 0.6667, 0.4215], ["N", 0.3333, 0.1667, 0.4215], ["N", 0.5, 0.5, 0.4215], ["N", 0.6667, 0.8333, 0.4215], ["N", 0.5, 0.0, 0.4215], ["N", 0.6667, 0.3333, 0.4215], ["N", 0.8333, 0.6667, 0.4215], ["N", 0.8333, 0.1667, 0.4215], ["Ga", 0.0, 0.5, 0.3794], ["Ga", 0.1667, 0.8333, 0.3794], ["Ga", 0.0, 0.0, 0.3794], ["Ga", 0.1667, 0.3333, 0.3794], ["Ga", 0.3333, 0.6667, 0.3794], ["Ga", 0.3333, 0.1667, 0.3794], ["Ga", 0.5, 0.5, 0.3794], ["Ga", 0.6667, 0.8333, 0.3794], ["Ga", 0.5, 0.0, 0.3794], ["Ga", 0.6667, 0.3333, 0.3794], ["Ga", 0.8333, 0.6667, 0.3794], ["Ga", 0.8333, 0.1667, 0.3794], ["N", 0.1667, 0.6667, 0.3657], ["N", 0.3333, 1.0, 0.3657], ["N", 0.1667, 0.1667, 0.3657], ["N", 0.3333, 0.5, 0.3657], ["N", 0.5, 0.8333, 0.3657], ["N", 0.5, 0.3333, 0.3657], ["N", 0.6667, 0.6667, 0.3657], ["N", 0.8333, 1.0, 0.3657], ["N", 0.6667, 0.1667, 0.3657], ["N", 0.8333, 0.5, 0.3657], ["N", 0.0, 0.8333, 0.3657], ["N", 1.0, 0.3333, 0.3657], ["H", 0.3333, 1.0, 0.3438], ["H", 0.1667, 0.1667, 0.3438], ["H", 0.3333, 0.5, 0.3438], ["H", 0.5, 0.8333, 0.3438], ["H", 0.6667, 0.6667, 0.3438], ["H", 0.6667, 0.1667, 0.3438], ["H", 0.8333, 0.5, 0.3438], ["H", 0.0, 0.8333, 0.3438], ["H", 1.0, 0.3333, 0.3438], ["Ga", 0.9974, 0.4959, 1.0], ["Ga", 0.164, 0.8322, 0.0006], ["Ga", 0.9954, 0.9956, 0.0014], ["Ga", 0.1667, 0.3337, 0.9988], ["Ga", 0.333, 0.6633, 0.0001], ["Ga", 0.3345, 0.1631, 0.9977], ["Ga", 0.4963, 0.4973, 0.0001], ["Ga", 0.6639, 0.8341, 0.0018], ["Ga", 0.4961, 0.9957, 0.0025], ["Ga", 0.6642, 0.3334, 0.0016], ["Ga", 0.8333, 0.6656, 0.9998], ["Ga", 0.8343, 0.1659, 0.0005], ["N", 0.1648, 0.664, 0.0125], ["N", 0.3298, 0.9985, 0.0145], ["N", 0.1669, 0.1646, 0.012], ["N", 0.3318, 0.4986, 0.0145], ["N", 0.4958, 0.8287, 0.0154], ["N", 0.4966, 0.3301, 0.0142], ["N", 0.666, 0.6656, 0.0129], ["N", 0.8311, 0.0002, 0.0153], ["N", 0.666, 0.1659, 0.0132], ["N", 0.833, 0.4988, 0.0143], ["N", 0.9972, 0.83, 0.0144], ["N", 0.9993, 0.3322, 0.0141], ["Ga", 0.1667, 0.6663, 0.0552], ["Ga", 0.3325, 0.0005, 0.0559], ["Ga", 0.1676, 0.167, 0.0548], ["Ga", 0.333, 0.4998, 0.0557], ["Ga", 0.4992, 0.8322, 0.0564], ["Ga", 0.4988, 0.3325, 0.0557], ["Ga", 0.6666, 0.6663, 0.0553], ["Ga", 0.8331, 0.0004, 0.0564], ["Ga", 0.6671, 0.1668, 0.0556], ["Ga", 0.8337, 0.5002, 0.0559], ["Ga", 0.9994, 0.8327, 0.0559], ["Ga", 0.0003, 0.3333, 0.0556], ["N", 0.0, 0.5, 0.0695], ["N", 0.1667, 0.8333, 0.0695], ["N", 0.0, 0.0, 0.0695], ["N", 0.1667, 0.3333, 0.0695], ["N", 0.3333, 0.6667, 0.0695], ["N", 0.3333, 0.1667, 0.0695], ["N", 0.5, 0.5, 0.0695], ["N", 0.6667, 0.8333, 0.0695], ["N", 0.5, 0.0, 0.0695], ["N", 0.6667, 0.3333, 0.0695], ["N", 0.8333, 0.6667, 0.0695], ["N", 0.8333, 0.1667, 0.0695], ["Ga", 0.0, 0.5, 0.1115], ["Ga", 0.1667, 0.8333, 0.1115], ["Ga", 0.0, 0.0, 0.1115], ["Ga", 0.1667, 0.3333, 0.1115], ["Ga", 0.3333, 0.6667, 0.1115], ["Ga", 0.3333, 0.1667, 0.1115], ["Ga", 0.5, 0.5, 0.1115], ["Ga", 0.6667, 0.8333, 0.1115], ["Ga", 0.5, 0.0, 0.1115], ["Ga", 0.6667, 0.3333, 0.1115], ["Ga", 0.8333, 0.6667, 0.1115], ["Ga", 0.8333, 0.1667, 0.1115], ["N", 0.1667, 0.6667, 0.1253], ["N", 0.3333, 1.0, 0.1253], ["N", 0.1667, 0.1667, 0.1253], ["N", 0.3333, 0.5, 0.1253], ["N", 0.5, 0.8333, 0.1253], ["N", 0.5, 0.3333, 0.1253], ["N", 0.6667, 0.6667, 0.1253], ["N", 0.8333, 1.0, 0.1253], ["N", 0.6667, 0.1667, 0.1253], ["N", 0.8333, 0.5, 0.1253], ["N", 0.0, 0.8333, 0.1253], ["N", 1.0, 0.3333, 0.1253], ["Ga", 0.1667, 0.6667, 0.1673], ["Ga", 0.3333, 1.0, 0.1673], ["Ga", 0.1667, 0.1667, 0.1673], ["Ga", 0.3333, 0.5, 0.1673], ["Ga", 0.5, 0.8333, 0.1673], ["Ga", 0.5, 0.3333, 0.1673], ["Ga", 0.6667, 0.6667, 0.1673], ["Ga", 0.8333, 1.0, 0.1673], ["Ga", 0.6667, 0.1667, 0.1673], ["Ga", 0.8333, 0.5, 0.1673], ["Ga", 0.0, 0.8333, 0.1673], ["Ga", 1.0, 0.3333, 0.1673], ["N", 0.0, 0.5, 0.1811], ["N", 0.1667, 0.8333, 0.1811], ["N", 0.0, 0.0, 0.1811], ["N", 0.1667, 0.3333, 0.1811], ["N", 0.3333, 0.6667, 0.1811], ["N", 0.3333, 0.1667, 0.1811], ["N", 0.5, 0.5, 0.1811], ["N", 0.6667, 0.8333, 0.1811], ["N", 0.5, 0.0, 0.1811], ["N", 0.6667, 0.3333, 0.1811], ["N", 0.8333, 0.6667, 0.1811], ["N", 0.8333, 0.1667, 0.1811], ["Ga", 0.0, 0.5, 0.2231], ["Ga", 0.1667, 0.8333, 0.2231], ["Ga", 0.0, 0.0, 0.2231], ["Ga", 0.1667, 0.3333, 0.2231], ["Ga", 0.3333, 0.6667, 0.2231], ["Ga", 0.3333, 0.1667, 0.2231], ["Ga", 0.5, 0.5, 0.2231], ["Ga", 0.6667, 0.8333, 0.2231], ["Ga", 0.5, 0.0, 0.2231], ["Ga", 0.6667, 0.3333, 0.2231], ["Ga", 0.8333, 0.6667, 0.2231], ["Ga", 0.8333, 0.1667, 0.2231], ["N", 0.1667, 0.6667, 0.2368], ["N", 0.3333, 1.0, 0.2368], ["N", 0.1667, 0.1667, 0.2368], ["N", 0.3333, 0.5, 0.2368], ["N", 0.5, 0.8333, 0.2368], ["N", 0.5, 0.3333, 0.2368], ["N", 0.6667, 0.6667, 0.2368], ["N", 0.8333, 1.0, 0.2368], ["N", 0.6667, 0.1667, 0.2368], ["N", 0.8333, 0.5, 0.2368], ["N", 0.0, 0.8333, 0.2368], ["N", 1.0, 0.3333, 0.2368], ["H", 0.3333, 1.0, 0.2587], ["H", 0.1667, 0.1667, 0.2587], ["H", 0.3333, 0.5, 0.2587], ["H", 0.5, 0.8333, 0.2587], ["H", 0.6667, 0.6667, 0.2587], ["H", 0.6667, 0.1667, 0.2587], ["H", 0.8333, 0.5, 0.2587], ["H", 0.0, 0.8333, 0.2587], ["H", 1.0, 0.3333, 0.2587], ["Ta", 0.013, 0.3147, 0.9323], ["O", 0.9092, 0.5852, 0.781], ["O", 0.8191, 0.1787, 0.6413], ["O", 0.8231, 0.6774, 0.6444], ["Ta", 0.9247, 0.201, 0.8332], ["O", 0.6758, 0.3398, 0.6421], ["O", 0.3684, 0.5769, 0.7205], ["O", 0.9806, 0.8455, 0.8625], ["Ta", 0.4298, 0.7535, 0.8241], ["Ta", 0.2831, 0.6864, 0.7231], ["Ta", 0.4747, 0.8403, 0.9366], ["O", 0.7971, 0.3256, 0.7471], ["O", 0.3129, 0.7952, 0.8485], ["Mg", 0.1479, 0.7032, 0.8236], ["Ta", 0.9485, 0.4411, 0.7176], ["N", 0.8295, 0.8669, 0.9077], ["N", 0.6485, 0.6619, 0.7489], ["O", 0.1635, 0.4532, 0.9097], ["Ta", 0.6808, 0.1821, 0.663], ["O", 0.6465, 0.949, 0.9137], ["O", 0.7706, 0.3673, 0.693], ["O", 0.6452, 0.3849, 0.9102], ["O", 0.9426, 0.9626, 0.9637], ["N", 0.6777, 0.6424, 0.8701], ["Ta", 0.6083, 0.2307, 0.7241], ["O", 0.0902, 0.3008, 0.8153], ["O", 0.661, 0.3555, 0.9615], ["O", 0.3523, 0.6627, 0.9598], ["O", 0.321, 0.6474, 0.6388], ["N", 0.3621, 0.1577, 0.9561], ["O", 0.578, 0.1341, 0.876], ["O", 0.9495, 0.6053, 0.8374], ["Ta", 0.3424, 0.3292, 0.6586], ["O", 0.8677, 0.3368, 0.803], ["O", 0.401, 0.7995, 0.7522], ["O", 0.7, 0.1064, 0.6974], ["O", 0.524, 0.0363, 0.6421], ["N", 0.3598, 0.8857, 0.9136], ["O", 0.8988, 0.5993, 0.903], ["Ta", 0.4895, 0.4894, 0.7283], ["O", 0.3283, 0.0988, 0.7767], ["Ta", 0.8067, 0.4668, 0.81], ["Ta", 0.8334, 0.8483, 0.6581], ["Ta", 0.2675, 0.972, 0.9346], ["N", 0.9134, 0.631, 0.7197], ["N", 0.9811, 0.1445, 0.9144], ["O", 0.8254, 0.0977, 0.7545], ["Ta", 0.454, 0.2867, 0.7837], ["O", 0.9667, 0.0861, 0.8556], ["O", 0.6475, 0.5721, 0.6987], ["O", 0.4983, 0.4739, 0.6413], ["Ta", 0.3298, 0.4951, 0.9328], ["O", 0.0173, 0.5328, 0.6406], ["N", 0.5573, 0.0927, 0.7543], ["Ta", 0.5802, 0.6285, 0.7879], ["O", 0.4662, 0.9633, 0.9643], ["O", 0.8554, 0.1666, 0.9604], ["O", 0.1517, 0.8427, 0.9614], ["Ta", 0.7258, 0.3025, 0.8816], ["O", 0.445, 0.9228, 0.8033], ["Mg", 0.448, 0.9328, 0.8745], ["Ta", 0.8591, 0.6593, 0.8683], ["O", 0.5801, 0.7938, 0.7952], ["O", 0.8365, 0.6343, 0.9606], ["N", 0.4711, 0.4715, 0.9601], ["O", 0.3338, 0.7988, 0.6893], ["N", 0.8436, 0.8893, 0.6982], ["O", 0.1121, 0.5677, 0.6938], ["Ta", 0.8255, 0.9894, 0.9397], ["O", 0.4573, 0.5826, 0.8272], ["O", 0.333, 0.1667, 0.6431], ["O", 0.5632, 0.8393, 0.8586], ["N", 0.5298, 0.3376, 0.74], ["N", 0.1947, 0.8376, 0.6441], ["O", 0.2593, 0.6147, 0.8086], ["Ta", 0.7392, 0.1646, 0.7759], ["O", 0.9447, 0.8328, 0.7532], ["O", 0.7116, 0.4242, 0.8525], ["O", 0.966, 0.4702, 0.9596], ["O", 0.6268, 0.3033, 0.7961], ["Mg", 0.8532, 0.086, 0.7136], ["N", 0.4761, 0.6724, 0.9125], ["Ta", 0.3595, 0.936, 0.7704], ["O", 0.4981, 0.1561, 0.6903], ["Mg", 0.3575, 0.9897, 0.6675], ["O", 0.8453, 0.3333, 0.9157], ["N", 0.419, 0.456, 0.7715], ["O", 0.8722, 0.294, 0.8608], ["Mg", 0.5441, 0.475, 0.8446], ["O", 0.6868, 0.5651, 0.8088], ["Ta", 0.1876, 0.6727, 0.6577], ["Ta", 0.0044, 0.0025, 0.8898], ["O", 0.3724, 0.3686, 0.9109], ["O", 0.6553, 0.8649, 0.963], ["Ta", 0.0393, 0.7303, 0.7537], ["O", 0.4028, 0.3192, 0.8198], ["N", 0.1624, 0.0086, 0.9076], ["O", 0.9766, 0.2968, 0.7111], ["O", 0.6819, 0.8459, 0.6411], ["Mg", 0.7303, 0.5004, 0.6689], ["Ta", 0.826, 0.4901, 0.9389], ["Ta", 0.4829, 0.335, 0.938], ["O", 0.9864, 0.9928, 0.6407], ["Mg", 0.279, 0.4389, 0.8072], ["O", 0.7654, 0.0814, 0.8109], ["Ta", 0.6349, 0.7742, 0.8887], ["Ta", 0.8076, 0.7297, 0.723], ["N", 0.1656, 0.3621, 0.9593], ["O", 0.2179, 0.8516, 0.7353], ["O", 0.1008, 0.5736, 0.7459], ["O", 0.1715, 0.81, 0.7882], ["O", 0.3615, 0.3541, 0.6979], ["O", 0.1935, 0.3325, 0.6419]]}, "definitions": "The barrier for holes is the channel's valence edge less the insulator's, and that for electrons is the insulator's conduction edge less the channel's. By our own rule, the glass's valence edge passes over one filled level for every 20 anions, which in oxides usually puts it 0.2 to 0.7 eV under the highest, and with nitrogen can put it further. Its conduction edge passes over up to as many empty levels that are spread over fewer than ten atoms.", "run_times": ["r²SCAN and HSE06 on the channel's crystal (4 atoms): 11 s on 16 vCPUs (Intel Xeon).", "melt, quench and vibrations of the glass with PET-MAD, 6 runs (105 atoms): 1,422 to 2,024 s each on 4 vCPUs (AMD EPYC).", "r²SCAN relaxation of the glass in the DFT code, 6 runs (105 atoms): 217 to 990 s each on 16 vCPUs (Intel Xeon).", "levels of the glass in the DFT code, once with HSE06 and twice with dielectric-dependent PBE0, 6 runs (105 atoms): 327 to 1,261 s each on 16 vCPUs (Intel Xeon).", "melt and quench of the insulator on the channel with PET-MAD, 10 runs (281 atoms): 540 to 1,543 s each on 16 vCPUs (AMD EPYC, Intel Xeon).", "r²SCAN relaxation of the stack in the DFT code, 10 runs (371 atoms): 435 to 1,227 s each on 16 vCPUs (Intel Xeon)."]}